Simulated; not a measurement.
{"formula": "Mn2VSbO6", "space_group": "P2_1/c", "property": "Raman spectrum", "method": {"name": "harmonic modes at Γ, from force constants by displacements in r²SCAN+U", "program": "The DFT code, with our own scripts for the modes and their symmetries", "known_error": "In our tests on 11 magnets with a gap, ten of them with a U, half of 62 measured Raman lines were met within 1.2%, and nine in ten within 3.8%."}, "notes": ["Only a few kinds of bond are examined in naming a mode's motion, so it may also stretch others.", "Scattering by magnons is left out.", "The values leave out spin–orbit coupling.", "The remaining notes are on the crystal's structure and ground state.", "In our tests on oxides, the gap in r²SCAN with a U missed measured ones by 0.5 eV on average, and was about as often too wide as too narrow.", "r²SCAN+U can choose the wrong magnetic order, or give one to a crystal that really has none."], "values": {"lines_allowed_by_symmetry": 24, "strongest_line_cm-1": null, "strongest_line_percent_of_area": null, "strongest_line_efficiency_1e-9_per_cm_per_sr": null, "total_efficiency_1e-9_per_cm_per_sr": null, "lines": [{"frequency_cm-1": 125, "symmetry": "Ag", "kinetic_energy_and_motion": "Mn 69%, O 31%"}, {"frequency_cm-1": 137, "symmetry": "Ag", "kinetic_energy_and_motion": "Mn 76%, O 24%"}, {"frequency_cm-1": 153, "symmetry": "Bg", "kinetic_energy_and_motion": "Mn 77%, O 23%"}, {"frequency_cm-1": 170, "symmetry": "Ag", "kinetic_energy_and_motion": "Mn 67%, O 33%"}, {"frequency_cm-1": 175, "symmetry": "Bg", "kinetic_energy_and_motion": "Mn 62%, O 38%"}, {"frequency_cm-1": 202, "symmetry": "Bg", "kinetic_energy_and_motion": "Mn 85%"}, {"frequency_cm-1": 213, "symmetry": "Bg", "kinetic_energy_and_motion": "Mn 53%, O 47%"}, {"frequency_cm-1": 250, "symmetry": "Ag", "kinetic_energy_and_motion": "Mn 60%, O 40%"}, {"frequency_cm-1": 268, "symmetry": "Ag", "kinetic_energy_and_motion": "O 81%, Mn 19%"}, {"frequency_cm-1": 271, "symmetry": "Bg", "kinetic_energy_and_motion": "O 94%"}, {"frequency_cm-1": 317, "symmetry": "Ag", "kinetic_energy_and_motion": "O 96%"}, {"frequency_cm-1": 340, "symmetry": "Bg", "kinetic_energy_and_motion": "O 94%"}, {"frequency_cm-1": 406, "symmetry": "Bg", "kinetic_energy_and_motion": "O 96%"}, {"frequency_cm-1": 422, "symmetry": "Ag", "kinetic_energy_and_motion": "O 97%"}, {"frequency_cm-1": 463, "symmetry": "Ag", "kinetic_energy_and_motion": "O 99%"}, {"frequency_cm-1": 469, "symmetry": "Ag", "kinetic_energy_and_motion": "O 100%"}, {"frequency_cm-1": 475, "symmetry": "Bg", "kinetic_energy_and_motion": "O 97%"}, {"frequency_cm-1": 501, "symmetry": "Bg", "kinetic_energy_and_motion": "O 100%; stretches V–O"}, {"frequency_cm-1": 516, "symmetry": "Ag", "kinetic_energy_and_motion": "O 100%; stretches Sb–O"}, {"frequency_cm-1": 553, "symmetry": "Bg", "kinetic_energy_and_motion": "O 100%; stretches Sb–O"}, {"frequency_cm-1": 554, "symmetry": "Ag", "kinetic_energy_and_motion": "O 100%; stretches Sb–O"}, {"frequency_cm-1": 640, "symmetry": "Bg", "kinetic_energy_and_motion": "O 98%; stretches Sb–O and V–O"}, {"frequency_cm-1": 711, "symmetry": "Ag", "kinetic_energy_and_motion": "O 100%; stretches Sb–O and V–O"}, {"frequency_cm-1": 719, "symmetry": "Bg", "kinetic_energy_and_motion": "O 100%; stretches Sb–O and V–O"}], "optical_modes_by_where_symmetry_allows_them": {"Raman": "12Ag + 12Bg", "infrared": "17Au + 16Bu"}}, "structure": {"cell": {"a": 5.228, "b": 5.379, "c": 9.242, "beta": 123.56}, "sites": [["Mn", "4e", 0.2328, 0.0488, 0.7454], ["V", "2a", 0, 0, 0], ["Sb", "2d", 0.5, 0, 0.5], ["O", "4e", 0.1294, 0.1905, 0.4413], ["O", "4e", 0.2426, 0.6954, 0.4304], ["O", "4e", 0.3784, 0.06, 0.2567]], "relaxed_in": "r²SCAN+U (U = 1.7 eV on Mn and 1 eV on V)", "starting_structure": "a calculated one from the Open Quantum Materials Database"}, "ground_state": {"method": "r²SCAN+U", "program": "dft", "energy_above_hull_meV_per_atom": 35, "magnetic_order": "antiferromagnetic"}, "notes_on_the_results": {"notes": ["The lines' areas aren't calculated. The DFT code gives a magnet's only in a GGA, and in PBEsol without a U this one has no gap, or almost none.", "A separate calculation of its harmonic spectrum, by frozen waves, found no imaginary mode at its own wavevectors."]}, "run_times": {"this_property": ["r²SCAN+U finite-difference Γ-point phonons with their ground state (40 atoms, 36 k-points, spin-polarised): 71 min on 16 vCPUs (AMD EPYC).", "PBEsol single point (40 atoms, 24 k-points, spin-polarised): 38 s on 4 vCPUs (Intel Xeon).", "Together these used 19 vCPU-hours."]}}